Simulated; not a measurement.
{"formula": "Ca6Sb2AsP", "space_group": "P2_1/c", "property": "point defect", "of": {"defect": "interstitial H"}, "method": {"name": "r²SCAN+rVV10 supercell at one k-point, searched from several starting structures in PBEsol, corrected for its size, and set against HSE06's band edges", "program": "VASP 6.6.1, with our DFT code for the band edges and the permittivity, and pydefect 0.10.1 for the correction", "known_error": "Hydrogen's levels were 0.07 eV from measured ones on average in eight semiconductors; formation energies were 0.5 eV off for Schottky and Frenkel pairs, nearly all in halides, and a like calculation of neutral oxygen vacancies was 0.8 eV off."}, "notes": ["Charges from +1 to −1 were calculated, in a supercell of 60 atoms whose images lie 10.8 Å apart. There, at one mean-value k-point, away from Γ, VASP relaxed 13 defect structures with PBEsol, and then, with r²SCAN+rVV10, the best at each charge that the defect held. A relaxation stops, often at its first step in the second functional, once it is predicted to gain under 4 meV more in the first or 8 meV in the second, and that gain is counted. One that runs out of steps may have up to 50 meV left. The size correction (after Kumagai and Oba) uses a static permittivity of 16 to 28 by axis.", "H₂ is taken as no richer than at 1000 K and 1 bar, and all else is at 0 K.", "Only its likeliest places were calculated, so a lower one may have been missed. Only the nearest neighbours are listed, so longer bonds may be left out.", "The remaining notes are on the crystal's structure and ground state.", "The gap in r²SCAN+rVV10 is typically 20 to 30% too narrow, by our tests."], "structure": {"cell": {"a": 7.446, "b": 7.862, "c": 12.933, "beta": 125.13}, "sites": [["Ca", "4e", 0.1357, 0.1926, 0.4413], ["Ca", "4e", 0.251, 0.6976, 0.4402], ["Ca", "4e", 0.3712, 0.0525, 0.2526], ["Sb", "4e", 0.2296, 0.0696, 0.7498], ["As", "2a", 0, 0, 0], ["P", "2d", 0.5, 0, 0.5]], "relaxed_in": "r²SCAN+rVV10", "starting_structure": "a calculated one from the Alexandria database"}, "values": {"host_band_gap_eV": 1.69, "stable_charges": [1, -1], "transition_levels": [{"charges": "+1/-1", "above_valence_band_eV": 0.54, "below_conduction_band_eV": 1.15}], "formation_energy_with_fermi_level_at_valence_band_top_eV": {"+1": 0.97, "-1": 2.05}, "formation_energy_with_fermi_level_in_mid_gap_eV": 1.2, "growth_for_these_energies": {"favours_the_defect": "most", "chemical_potentials_from_elements_at_0_K_eV": {"H": -1.17}, "in_equilibrium_with": ["the phases into which the crystal would decompose, in its place", "solid Ca₃As₂ from our own calculations", "solid Ca₁₆Sb₁₁ from Alexandria", "solid Ca₅Sb₂As (structure by analogy)", "solid Ca₅Sb₃H from our own calculations"]}}, "ground_state": {"method": "r²SCAN+rVV10", "program": "our DFT code", "energy_above_hull_meV_per_atom": 13, "magnetic_order": "none"}, "notes_on_the_results": {"notes": ["Aligned by the mean electrostatic potential, HSE06's valence-band top lies 0.17 eV below r²SCAN+rVV10's, and its conduction-band bottom 0.10 eV above r²SCAN+rVV10's, whose gap is 1.43 eV with the supercell's settings. These values leave out spin–orbit coupling, which narrows the ground state's gap by 0.07 eV. Unless it is said below, a deep level stays put while those edges move, so its depth changes by that edge's shift.", "The level (+1/−1) takes more than one electron at once (negative U), and there the charge 0 lies 0.13 eV higher with its hole self-trapped (and its self-interaction taken out).", "At a charge of +1, it has 1 P at 1.47 Å. At a charge of −1, it has 4 Ca at 2.27 to 2.39 Å.", "These energies put the crystal 13 meV per atom above its competing phases of other formulas, which is within the functional's error, so it is taken as level with them, which narrows the chemical potentials' range or fixes them. From H₂ gas at 1000 K and 1 bar, whatever else that would form, H⁺ costs 0.50 eV with the Fermi level at the valence-band top.", "The following capture's numbers are only for information, and aren't settled, since one of its two states is never stable. At a charge of 0 the defect can capture an electron from the conduction-band bottom, which frees 1.28 eV. The atoms then move, by 4.5 amu^½ Å in mass-weighted distance, and give 0.44 eV to phonons, so the emission peaks at 0.84 eV. Of that relaxation, 0.11 eV is the correction for the cell's size, mostly for the ions' polarisation beyond it. The motion and its forces are only those within the cell. By the forces that set off that motion, the phonons' mean energy is 33 meV, and so the Huang–Rhys factor is 13. That makes the band 0.29 eV wide at half its height in the cold, and 0.38 eV at 300 K. The two states' parabolas cross 0.40 eV up, which is the classical barrier to capture without light. Any error in HSE06's gap passes into these energies. This capture is at the level (0/−1), 0.41 eV above the valence-band top and 1.28 eV below the conduction-band bottom. That isn't among the levels above, since the state at a charge of 0 misses being stable by 0.13 eV where it comes nearest. In that state the hole traps itself. 32% of its orbital is on one Sb, with 27% on one As nearby. The Sb's 7 bonds to Ca, of 3.12 to 3.61 Å, change by between −0.07 and +0.22 Å.", "With the Fermi level at the valence-band top, the formation energy is 1.64 eV at a charge of 0. By these runs that charge is never stable."]}, "run_times": {"this_property": ["Our DFT code, r²SCAN single point (20 atoms, 18 k-points): 20 s on 4 vCPUs (AMD EPYC).", "Our DFT code, r²SCAN single point (20 atoms, 72 k-points): 15 s on 16 vCPUs (AMD EPYC).", "Our DFT code, r²SCAN single point with band energies (20 atoms, 18 k-points, bands at 53 k-points): 15 s on 16 vCPUs (AMD EPYC).", "Our DFT code, r²SCAN single point with band energies (20 atoms, 18 k-points, bands at 5 k-points): 20 s on 4 vCPUs (AMD EPYC).", "Our DFT code, HSE06 single point (20 atoms, 24 k-points): 3.8 min on 32 vCPUs (AMD EPYC).", "Our DFT code, r²SCAN single point with band energies (20 atoms, 36 k-points, bands at 4 k-points): 11 s on 16 vCPUs (AMD EPYC).", "Our DFT code, r²SCAN DFPT Γ-point phonons, permittivity and Born charges with their ground state (20 atoms, 36 k-points, further k-points of its own for the field's response): 3.1 min on 16 vCPUs (Intel Xeon).", "pydefect, finite-size charge corrections, 19 runs: 2 to 6 s each on 4 vCPUs (AMD EPYC), summing to 64 s.", "Its runs, timed or not, include those on the perfect crystal, and any on an element, but not those behind its hull of competing phases."]}}